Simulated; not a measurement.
{"what": "Modifying a surface, as before an etch: added O, on bare Ir(111)", "coverage": "1 O atom in the cell, which is 1.3 per nm², or 1/12 for each (1×1) cell of the unreconstructed face", "series": "The coverage changes, through 1, 3, 4, 6, 9, 12 and 18 in the cell.", "method": "Plane-wave PAW DFT in our DFT code, with a smooth cutoff centred on 570 eV, a shifted 4×4 mesh, a dipole correction, and Gaussian smearing of 0.2 eV, extrapolated to zero. Slabs and gases were relaxed in r²SCAN+rVV10. RPBE and rev-vdW-DF2 are single points on the r²SCAN+rVV10 structures and lattice, and of those only rev-vdW-DF2 has dispersion. The cell keeps the untreated lattice, so a modified layer can be strained. Energies have no zero-point, thermal or spin–orbit terms, and none is a barrier. Each slab's energy had a search for lower electronic states, spin-polarised ones included. Each gas is the lowest of a few shapes, in each functional's own lowest spin, which needn't be the measured ground state.", "starting_surface": "Ir₆₀, over 76.4 Å². The slab was cut from the bulk crystal, with 5 atomic layers. The lowest 2 are held at the bulk's places.", "search": "Basin hopping with short anneals, on the learned potentials PET-MAD-XS and PET-MAD-S (1.6), which have no spin, tried 7,065 structures, with the added atoms on the surface, in its bonds and beneath it. The lowest structures with other added elements were also tried here, first on a learned potential. The surface's own atoms could move, but none was added or lost. A structure didn't count if a molecule had come off, if two like added atoms had bonded, if one lay among the held atoms, or if it stood over 6 Å above the starting top. DFT calculated 3 of them and relaxed 1, with PET-MAD-S choosing the optimiser's steps. DFT ranked them without spin, apart from the few that had a search for lower states. The lowest in this cell needn't be the real surface's form, nor one that it can reach.", "known_errors": "This kind's check against measurements passed for structures, and missed for energies and levels. In r²SCAN+rVV10, 25 bond lengths of adatoms on metals, Si and Ge were off by a mean 1.3% (0.03 Å), and the commonest site was right in all 30 layers, though for I on Ni(100) the lowest structure was a rebuilt one, and not the measured overlayer. It overbound H, O, Cl and I on metals by a mean 12% of the bond to the free atom (0.41 eV in 14 cases, against a mark of 8%), and by 28% in the four with a halogen. On those 14, rev-vdW-DF2 erred by 12% and RPBE by 5%. They take the lowest calculated coverage, which can be below the measured one. In r²SCAN+rVV10, eight changes of a work function, ionisation energy or electron affinity were off by a mean 38% (0.51 eV, against a mark of 25%), and 11 of 12 measured signs were right. The largest error was 87% (2.6 eV), for O on diamond, where the search found a rebuilt layer that the real surface needn't have. Against nine measured enthalpies of reactions among main-group gases, the bare electronic energies were off by a mean 2% (0.16 eV) in r²SCAN+rVV10, 8% in RPBE, 5% in rev-vdW-DF2 and 2% in HSE06. Against four of tungsten's fluorides, which also lack spin–orbit coupling, r²SCAN+rVV10 overbound by a mean 7% (0.9 eV). Removal energies haven't been checked against measurements, and aren't etch rates. They can jump by several eV between coverages, with how well the hole heals. Of about 1,600 whose remaining atoms another calculation also reached, a fifth were over 10% lower with the rest in its lowest known form. RPBE's removal energies can be far below the others'. In one test each on Si, TiN and HfO₂, relaxing the slabs in RPBE at its own volume raised them by 1, 5 and 19% (up to 0.65 eV), which closed under a fifth of that difference. A second search, twice as hard and from another seed, ended over 0.05 eV a cell above or below the first in 3 of 78 plain overlayers, and in 33 of 76 rebuilt layers. Those 33 differed by a median 3% of the mean reaction energy (0.04 eV), and four by over 10%. On the same structures and one k-point, VASP differed from our DFT code by a mean 0.7% in both 173 reaction energies (0.01 eV) and 100 removal energies (0.03 eV).", "lowest_structure_in_r²SCAN+rVV10": "The added atoms lie on the surface, and break none of its back bonds.", "reaction_energies_eV (negative is downhill)": [{"reaction": "1/2 O₂(g) → O(surface)", "mean_from_the_starting_surface": {"r²SCAN+rVV10": -2.0, "RPBE": -1.46, "rev-vdW-DF2": -1.93}, "methods_on_its_sign": "they agree"}, {"reaction": "O(g) → O(surface)", "mean_from_the_starting_surface": {"r²SCAN+rVV10": -4.83, "RPBE": -4.36, "rev-vdW-DF2": -5.01}, "methods_on_its_sign": "they agree"}, {"reaction": "H₂O(g) → O(surface) + H₂(g)", "mean_from_the_starting_surface": {"r²SCAN+rVV10": 0.49, "RPBE": 0.9, "rev-vdW-DF2": 0.49}, "methods_on_its_sign": "they agree"}], "taking_off_an_atom": {"about": "The energy to take one atom of the surface into the gas, alone or with ligands from within 5 Å. PET-MAD-S ranked up to 12 unlike atoms that have enough within that reach, mostly with only their own and the nearest others, and DFT relaxed what the easiest of those left behind. That had no further search, so each value is an upper bound on its reaction's energy in this cell. A lone atom was taken from a modified site. Bonds and moves are net changes, since a like atom can drop into the hole. Only these products were tried.", "from_this_surface": [{"leaves_as": "Ir(g)", "its_unpaired_electrons_in_r²SCAN+rVV10": 3, "energy_eV": {"r²SCAN+rVV10": 9.12, "RPBE": 7.74, "rev-vdW-DF2": 9.1}, "methods_on_the_sign": "they agree", "bonds_cut": {"Ir–Ir": 9, "Ir–O": 1}, "atoms_tried": 1, "largest_move_of_the_rest_Å": 0.22}], "from_the_starting_surface": [{"leaves_as": "Ir(g)", "its_unpaired_electrons_in_r²SCAN+rVV10": 3, "energy_eV": {"r²SCAN+rVV10": 9.39, "RPBE": 8.04, "rev-vdW-DF2": 9.35}, "methods_on_the_sign": "they agree", "bonds_cut": {"Ir–Ir": 9}, "atoms_tried": 1, "largest_move_of_the_rest_Å": 0.05}]}, "the_modified_layer": {"about": "All in r²SCAN+rVV10, as means over each group. For the surface's own atoms, two numbers are the values before and after the modification. Bonds are judged by distance. A back bond joins two of the starting surface's atoms, other than H and terminal groups, and counts as broken once it's 25% longer or another atom has gone into it. ICOHP (more negative for a stronger covalent bond, and not a bond energy) and the bond order ICOBI come from our DFT code's own, still provisional projection, and compare only between bonds of the same elements. Bader's charges are left out where their basins are in doubt. Löwdin's depend on the projection, and show only trends.", "added_atoms": [{"atoms": "1 O, bonded to 3 Ir, in an fcc hollow", "height_over_those_Å": 1.27, "Bader_charge_e": -0.81, "Löwdin_charge_e": -0.63, "O–Ir": {"length_Å": 2.041, "ICOHP_eV": -3.31, "ICOBI": 0.45}}], "lowest_and_highest_added_atom_over_the_starting_top_Å": [1.33, 1.33], "mean_distance_to_the_nearest_like_added_atom_Å": {"O": 9.39}, "the_surface's_atoms": [{"atoms": "3 Ir, bonded to 1 O of the added atoms", "rise_Å": 0.06, "Bader_charge_e": [-0.07, 0.2], "change_of_Löwdin_charge_e": 0.19, "back_bonds_an_atom": {"before": 9.0, "kept": 9.0}, "kept_back_bonds": {"to": "Ir", "length_Å": [2.699, 2.73], "ICOHP_eV": [-1.53, -1.35], "ICOBI": [0.277, 0.247]}}], "broken_back_bonds_in_the_cell": 0}, "levels_eV": {"work_function_before_and_after": {"r²SCAN+rVV10": [5.65, 5.74], "RPBE": [5.36, 5.43], "rev-vdW-DF2": [5.77, 5.84]}, "its_change": {"r²SCAN+rVV10": 0.09, "RPBE": 0.07, "rev-vdW-DF2": 0.07}}, "other_structures": {"others_that_r²SCAN+rVV10_relaxed_to_within_0.01_to_0.2_eV_a_cell": 0}, "structure": {"about": "Relaxed in r²SCAN+rVV10, in Cartesian Å, and without its 36 deepest atoms.", "cell": [[9.391, 0.0, 0.0], [-4.695, 8.133, 0.0], [0.0, 0.0, 28.0]], "added": ["O 0.00 0.00 12.13"], "others": ["Ir -0.80 1.38 10.86", "Ir 1.59 0.00 10.86", "Ir 3.90 6.75 10.86", "Ir -0.79 6.77 10.79", "Ir 6.26 2.70 10.79", "Ir -0.77 4.06 10.79", "Ir 1.56 5.43 10.79", "Ir 3.90 1.36 10.79", "Ir 3.92 4.07 10.79", "Ir 1.59 2.76 10.79", "Ir 6.21 0.00 10.79", "Ir -3.10 5.38 10.79", "Ir 3.14 5.43 8.64", "Ir -1.56 2.70 8.64", "Ir 3.12 0.00 8.64", "Ir 0.79 4.07 8.62", "Ir 3.13 2.71 8.62", "Ir 0.78 6.78 8.62", "Ir -1.57 5.42 8.62", "Ir 5.48 1.35 8.62", "Ir 5.48 4.07 8.62", "Ir 0.78 1.35 8.62", "Ir -3.91 6.78 8.62", "Ir 7.83 0.00 8.62"]}, "run_times": ["r²SCAN+rVV10 relaxation of the starting surface in our DFT code, with other functionals' single points (60 atoms): 1,848 s on 16 vCPUs (AMD EPYC).", "r²SCAN+rVV10 relaxations of a gas in our DFT code, with other functionals' single points, 5 runs (1 to 3 atoms): 29 to 1,211 s each on 8 vCPUs (AMD EPYC).", "relaxations with the treatment undone, on the learned potential PET-MAD-S (1.6): 21 s on 32 vCPUs (Intel Xeon).", "r²SCAN+rVV10 relaxations of the surfaces that products leave behind, in our DFT code, with other functionals' single points, 2 runs (59 to 60 atoms): 969 to 1,747 s each on 32 vCPUs (AMD EPYC, Intel Xeon).", "basin hopping on the learned potentials PET-MAD-XS and PET-MAD-S (1.6), 2 runs (61 atoms): 623 to 867 s each on 16 vCPUs (AMD EPYC).", "r²SCAN+rVV10 relaxations of a coverage's candidates in our DFT code, with other functionals' single points (61 atoms): 1,024 s on 32 vCPUs (AMD EPYC).", "relaxations with a learned potential, and not DFT (61 atoms): 1 s on one shared H100."]}